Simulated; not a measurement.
{"formula": "Sc3AsN", "space_group": "Cmcm", "property": "Bader charges", "method": {"name": "r²SCAN, with Bader's analysis of the density", "program": "our DFT code", "known_error": "In our tests on over 100 crystals, our DFT code's and VASP's mean charges of an element differed by 0.01 e in the median, and by about 0.3 e at most, in perchlorates, where our DFT code's match a calculation with all the electrons."}, "notes": ["A Bader charge is not an oxidation state: in a salt it's usually smaller, and in an alloy it also counts how the atoms share the space.", "Our own script averages the atoms' charges, and gives any maximum of the density on a bond between two like atoms of a non-metal or metalloid to those atoms.", "Electrons between the atoms, as in an electride, count as an atom's unless the density has a maximum there."], "structure": {"cell": {"a": 3.511, "b": 11.085, "c": 8.454}, "sites": [["Sc", "4c", 0, 0.0557, 0.25], ["Sc", "8f", 0, 0.3744, 0.0506], ["As", "4c", 0, 0.7482, 0.25], ["N", "4a", 0, 0, 0]], "relaxed_in": "r²SCAN", "starting_structure": "a calculated one, made by putting other elements into a structure from the Materials Project or the Crystallography Open Database and relaxing it with the learned potential PET-OMat"}, "values": {"mean_charges_e": {"Sc": 1.45, "As": -2.07, "N": -2.04}, "mean_basin_volumes_Å3": {"Sc": 11.8, "As": 29.9, "N": 15.2}, "electrons_outside_the_atoms_per_formula_unit": 0.25}, "ground_state": {"method": "r²SCAN", "program": "our DFT code", "energy_above_hull_meV_per_atom": 42, "magnetic_order": "none"}, "notes_on_the_results": {"notes": ["The density has maxima away from the nuclei, whose 0.25 electrons per formula unit belong to no atom.", "The basins leave out 2% of the cell, where the density is under 0.001 electrons per bohr³ or belongs to no atom."]}, "run_times": {"this_property": ["Our DFT code, r²SCAN single point with Bader charges (10 atoms, 576 k-points): 28 s on 4 vCPUs (AMD EPYC)."]}}